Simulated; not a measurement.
{"formula": "Sc6NiRh2", "space_group": "Fmmm", "property": "plasma frequency and Fermi velocity", "method": {"name": "r²SCAN", "program": "The DFT code and BoltzTraP2 26.3.1", "known_error": "In our tests on 28 metals, its plasma frequencies missed the measured ones by 13% in the median and were mostly too high, most of all in the magnets Fe and FeSn, at 1.7 and 2.6 times the measured."}, "notes": ["BoltzTraP2 interpolated the bands from 561 irreducible k-points. The sums over the Fermi surface are at 300 K, without spin–orbit coupling. The plasma frequency is Drude's, unscreened. All electrons are taken to have one mean free path λ, which isn't calculated. Correlations that make electrons heavier are left out.", "These are the figures of the magnetic order that is given, and can change much with that order.", "The remaining notes are on the crystal's structure and ground state.", "r²SCAN can give a metal moments that are too large, or that the real one lacks, and can choose the wrong order."], "structure": {"cell": {"a": 4.597, "b": 10.877, "c": 13.808}, "sites": [["Sc", "8h", 0, 0.3577, 0], ["Sc", "16m", 0, 0.1425, 0.166], ["Ni", "4a", 0, 0, 0], ["Rh", "8i", 0, 0, 0.3336]], "relaxed_in": "r²SCAN", "starting_structure": "a calculated one from the Alexandria database"}, "values": {"plasma_frequency_eV": 3.24, "rms_fermi_velocity_1e5_m_per_s": 3.31, "resistivity_times_mean_free_path_1e-16_ohm_m2": 17.8, "lowest_plasma_frequency_eV": 2.73, "highest_plasma_frequency_eV": 3.48, "resistivity_times_mean_free_path_along_best_axis_1e-16_ohm_m2": 16.5, "resistivity_times_mean_free_path_along_worst_axis_1e-16_ohm_m2": 20.4, "spin_polarisation_of_current_percent": -8}, "ground_state": {"method": "r²SCAN", "program": "dft", "energy_above_hull_meV_per_atom": 67, "magnetic_order": "ferromagnetic"}, "notes_on_the_results": {"notes": ["The plasma frequency is 3.48 eV along c, 3.45 along a and 2.73 along b, with a root mean square of 3.24.", "The resistivity times λ is 16.5 × 10⁻¹⁶ Ω m² along c, 17.0 along a and 20.4 along b, with a harmonic mean of 17.8.", "The mean plasma frequency is 2.20 eV for the majority spin and 2.38 eV for the minority spin, which add in squares. In these sums the two spins have 0.44 and 0.27 states per eV and atom, with root-mean-square velocities of 2.85 and 3.94 × 10⁵ m/s. With one relaxation time, the current's spin polarisation is 8%, in favour of the minority spin."]}, "run_times": {"this_property": ["r²SCAN single point with band energies, 5 runs (9 atoms, 640 k-points, spin-polarised): from 32 s (bands at 90 k-points) to 59 s (bands at 320 k-points) on 16 vCPUs (Intel Xeon), summing to 3.9 min.", "BoltzTraP2, band interpolation and Boltzmann transport, 3 runs (9 atoms, 12 bands): from 5 s (90 irreducible k-points) to 8 s (561 irreducible k-points) on 4 vCPUs (Intel Xeon), summing to 18 s.", "Together these used 64 vCPU-minutes."]}}